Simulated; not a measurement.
{"material": "amorphous SiO₂/largely crystalline HfO₂ with an oxide layer of 75% Dy and 25% Al", "family": "dipole layers between amorphous silica and largely crystalline hafnia", "design": {"dopant": "Dy", "codopant": "Al", "share": 25}, "added_cations_1e14_per_cm2": {"Al": 1.81, "Dy": 5.44}, "method": "Learned potentials made this structure. NEP89 quenched the two films, and PET-MAD relaxed them, and then, with every mass set to 25 u, melted the middle of the stack at 5000 K, held it at 3200 K for 4.5 ps, cooled it to 1400 K in 9 ps and then to 100 K, and relaxed it. r²SCAN in our DFT code at 500 eV (PAW, Γ point, dipole correction) then relaxed it for up to 12 steps, towards 0.12 eV/Å. Atoms tagged 0 stayed where the potentials put them, and those tagged 2 moved as one body. The undoped stacks' and crystalline oxides' values were calculated beforehand in our DFT code, with the same PAW files. A threshold shift is the vacuum step of a blank, which is the same stack with a layer of HfO₂, less this stack's. The learned potential is poor for open 4f shells, so it melted Y in place of Dy, and only the DFT relaxation tells the two apart. There Dy is trivalent, with its 4f electrons held in the core, so their levels are left out of the gap.", "check_against_measurements": "This method missed its check: for six elements, differences between mean shifts were 0.32 V off, where 0.25 was allowed and predicting no change gives 0.44. That supports a large change's direction, and not its size. The other quantities are unchecked. Measured with Al alone, in other stacks: +40 mV for each 10¹⁴/cm² (Suarez-Segovia et al., IEEE Electron Device Letters), and +0.12 V for 0.56 nm of its oxide (Zheng et al., IEEE Transactions on Electron Devices, 2022). Measured with Dy alone, in other stacks: about −0.25 V from a 1 nm cap, of which an unknown share reached the interface (Van Elshocht et al., Journal of Vacuum Science and Technology B 27, 209, 2009).", "limits": "There is no silicon channel, gate metal or fixed charge, and the layer was put at the interface by hand. The potentials have no explicit long-range electrostatics. PET-MAD's energies favour large dipoles more than r²SCAN's do, so it probably exaggerates differences between layers. The slab's free faces can set its gap. The melt's height is fixed by an assumed volume for each oxide, which the added thickness mostly repeats.", "note": "This is one small glass. Its step scatters from glass to glass by 0.6 to 1.2 V, depending on the layer, so only the mean of many is a prediction. A state's shares are as our DFT code divides it among the atoms, and another division would give other shares.", "caution": "Some of these results are doubtful; see the notes after them.", "zero_of_the_shifts": "The blank only adds HfO₂ to HfO₂, which should shift nothing, yet its vacuum step lies 0.26 ± 0.05 V from that of the stack with no layer, for an unknown cause. So the zero of these shifts is unsure by about that much, and those from the blank were mostly more negative than the measured ones.", "threshold_shift_of_all_cells_V": {"mean": -0.287, "standard_error": 0.082, "cells": 128, "mean_from_the_stack_with_no_layer": -0.023}, "r2SCAN": {"vacuum_step_hafnia_less_silica_eV": -1.536, "slab_gap_eV": 4.309, "highest_filled_state_shares": {"O": 0.94, "Si": 0.0, "Hf": 0.02, "Dy": 0.04, "Al": 0.0}, "lowest_empty_state_shares": {"O": 0.4, "Si": 0.0, "Hf": 0.59, "Dy": 0.0, "Al": 0.01}, "threshold_shift_V": 0.036, "largest_force_left_eV_per_angstrom": 2.421, "dopants": {"Al": {"effective_coordination_number": 3.95, "oxygen_bond_angstrom": 1.791, "share_of_its_oxygens_on_Si": 0.25, "share_of_its_oxygens_on_Hf": 0.75}, "Dy": {"effective_coordination_number": 5.37, "oxygen_bond_angstrom": 2.254, "share_of_its_oxygens_on_Si": 0.29, "share_of_its_oxygens_on_Hf": 0.79}}, "Si_O_Si_bridges": 43, "oxygens_on_one_Si": 10, "O_O_bonds": 0}, "structure_from_the_learned_potentials": {"cell_angstrom": [10.5, 10.5, 29.0], "elements": "O Si O O O O Si O O O Si O O O Si O O Si O Si O Si O O O Si O Si Si O Si Si O O O O Si O O O O O Si O O O O O Si Si Si Si O O O O O O O O Si O O Si Si Si O O Si O Si O O Hf O Hf Hf Hf Hf O Hf O Hf Hf O O Hf O Hf O Hf O Hf O O Hf O O O Hf O Hf O O O O O O O O O O Hf O O O O O O O O O O O Hf Hf Hf O Hf O O Hf O O O O Hf O Hf O Hf O O O O O O O Dy Dy O O O Dy O O O O Dy Dy Dy Al O Al", "tags": "01010000100110100100010101110100001000111101111011010101101111101001001111221122122112121211222211111221222112212122211112221221111212111222212111111111111111111111", "positions_angstrom": [[2.121, 7.28, 5.212], [6.66, 8.724, 9.931], [10.264, 1.556, 7.947], [4.395, 6.334, 15.374], [2.691, 8.242, 7.701], [8.355, 8.876, 6.766], [4.831, 10.38, 6.096], [0.05, 10.174, 5.986], [4.425, 0.416, 12.344], [6.27, 8.581, 8.334], [0.687, 0.964, 6.723], [1.513, 7.41, 9.849], [1.088, 2.2, 9.995], [10.127, 7.461, 5.583], [1.387, 8.802, 12.399], [0.096, 8.623, 7.999], [5.405, 4.219, 6.362], [5.251, 5.98, 10.168], [1.073, 3.748, 7.552], [0.381, 2.865, 8.706], [3.674, 9.359, 5.517], [10.294, 4.736, 10.86], [3.021, 3.514, 5.689], [9.387, 4.17, 18.153], [0.8, 4.905, 5.228], [9.034, 7.638, 11.475], [10.359, 8.48, 11.904], [6.085, 3.984, 12.488], [0.868, 6.426, 5.796], [9.388, 6.057, 11.134], [1.425, 3.586, 5.976], [3.498, 0.993, 8.318], [4.831, 1.484, 5.622], [4.603, 10.494, 7.688], [6.067, 2.412, 11.926], [6.742, 6.724, 6.605], [9.913, 8.779, 6.537], [4.023, 2.496, 7.92], [3.538, 0.904, 9.905], [1.112, 2.0, 15.315], [6.286, 10.202, 10.626], [9.84, 4.534, 14.753], [6.857, 8.356, 6.848], [3.699, 5.987, 10.563], [2.188, 7.353, 12.297], [9.916, 4.01, 9.436], [8.237, 8.36, 10.219], [1.055, 6.288, 7.414], [2.237, 6.469, 10.95], [8.262, 4.237, 14.82], [1.317, 7.613, 8.304], [3.836, 5.009, 14.667], [0.813, 2.128, 5.573], [7.753, 8.101, 15.772], [2.126, 0.716, 7.466], [2.146, 9.797, 11.32], [5.99, 4.913, 11.156], [6.137, 9.443, 5.852], [7.132, 0.356, 13.029], [1.357, 5.138, 10.924], [3.056, 0.622, 11.416], [10.352, 3.517, 11.963], [7.989, 7.717, 12.704], [5.452, 5.758, 6.975], [6.029, 0.74, 11.931], [3.242, 7.932, 6.184], [4.287, 6.706, 6.368], [5.79, 7.475, 10.521], [4.372, 2.923, 6.377], [5.309, 5.519, 8.582], [0.708, 2.139, 11.598], [4.819, 4.284, 13.527], [0.644, 1.724, 19.927], [9.804, 8.453, 16.098], [2.48, 3.209, 21.767], [4.23, 4.623, 22.253], [5.897, 2.906, 19.698], [9.424, 2.848, 19.687], [4.23, 9.87, 22.266], [5.984, 5.735, 21.972], [5.658, 8.029, 19.68], [9.479, 3.206, 21.771], [0.73, 4.621, 22.253], [0.519, 0.178, 18.348], [4.21, 1.81, 19.705], [2.48, 0.483, 21.97], [7.63, 5.462, 18.251], [4.229, 8.497, 23.738], [7.504, 9.102, 13.982], [7.726, 3.248, 23.726], [2.54, 2.547, 16.407], [4.022, 3.968, 15.991], [9.481, 1.955, 23.355], [2.479, 8.457, 21.783], [4.226, 3.251, 23.724], [0.731, 9.869, 22.266], [5.557, 9.084, 14.403], [7.664, 4.343, 20.041], [1.689, 9.453, 13.822], [0.472, 5.426, 18.381], [9.228, 9.339, 18.156], [7.732, 4.621, 22.256], [0.73, 6.055, 23.784], [7.82, 9.559, 20.23], [4.231, 0.812, 23.783], [5.977, 3.211, 21.769], [5.978, 8.458, 21.783], [0.699, 4.275, 20.131], [7.428, 4.903, 16.079], [0.731, 0.811, 23.785], [0.733, 3.25, 23.724], [4.228, 4.359, 20.085], [2.48, 7.202, 23.362], [9.369, 6.725, 17.912], [7.736, 6.055, 23.786], [9.48, 0.478, 21.975], [5.982, 0.484, 21.972], [1.396, 5.726, 16.718], [0.765, 7.01, 19.674], [3.877, 9.148, 16.63], [0.984, 9.479, 19.95], [9.481, 5.733, 21.968], [9.478, 8.455, 21.781], [4.23, 6.056, 23.782], [7.701, 0.238, 18.622], [7.729, 9.869, 22.268], [5.98, 1.959, 23.354], [8.021, 2.61, 15.119], [2.398, 2.731, 19.76], [7.654, 1.765, 19.99], [2.276, 3.843, 18.099], [2.481, 1.96, 23.352], [5.858, 6.607, 18.097], [2.479, 5.735, 21.968], [6.179, 9.283, 18.192], [6.202, 1.439, 17.871], [9.316, 8.014, 19.673], [7.73, 0.81, 23.788], [9.482, 7.201, 23.362], [0.73, 8.496, 23.738], [5.982, 7.204, 23.364], [4.281, 9.537, 20.13], [7.726, 8.495, 23.74], [4.12, 1.377, 15.941], [2.259, 1.854, 12.131], [7.414, 4.375, 13.376], [9.177, 9.964, 14.863], [3.626, 7.208, 19.343], [9.795, 1.443, 14.296], [3.561, 10.01, 14.711], [2.274, 1.247, 18.0], [0.058, 7.19, 14.888], [10.286, 1.038, 12.273], [6.037, 2.833, 16.166], [2.271, 4.975, 14.289], [0.85, 9.588, 16.773], [9.363, 1.371, 18.122], [7.618, 6.997, 19.783], [4.003, 5.38, 18.04], [5.615, 7.889, 16.242], [4.311, 0.138, 18.115], [0.769, 5.612, 15.033], [5.952, 4.044, 18.033], [2.211, 8.05, 20.03]]}, "structure_after_r2SCAN": {"cell_angstrom": [10.5, 10.5, 29.0], "elements": "O Si O O O O Si O O O Si O O O Si O O Si O Si O Si O O O Si O Si Si O Si Si O O O O Si O O O O O Si O O O O O Si Si Si Si O O O O O O O O Si O O Si Si Si O O Si O Si O O Hf O Hf Hf Hf Hf O Hf O Hf Hf O O Hf O Hf O Hf O Hf O O Hf O O O Hf O Hf O O O O O O O O O O Hf O O O O O O O O O O O Hf Hf Hf O Hf O O Hf O O O O Hf O Hf O Hf O O O O O O O Dy Dy O O O Dy O O O O Dy Dy Dy Al O Al", "tags": "01010000100110100100010101110100001000111101111011010101101111101001001111221122122112121211222211111221222112212122211112221221111212111222212111111111111111111111", "positions_angstrom": [[2.121, 7.28, 5.212], [6.649, 8.47, 9.916], [10.264, 1.556, 7.947], [4.157, 4.78, 15.229], [2.691, 8.242, 7.701], [8.355, 8.876, 6.766], [4.831, 10.38, 6.096], [0.05, 10.174, 5.986], [4.208, 0.137, 12.216], [6.27, 8.581, 8.334], [0.687, 0.964, 6.723], [1.556, 7.307, 9.832], [1.067, 2.176, 9.996], [10.127, 7.461, 5.583], [1.201, 8.671, 12.296], [0.096, 8.623, 7.999], [5.405, 4.219, 6.362], [5.21, 5.748, 10.181], [1.073, 3.748, 7.552], [0.381, 2.865, 8.706], [3.674, 9.359, 5.517], [10.222, 4.59, 10.865], [3.021, 3.514, 5.689], [9.084, 2.638, 17.75], [0.8, 4.905, 5.228], [8.924, 7.39, 11.367], [10.242, 8.214, 11.79], [5.969, 3.472, 12.24], [0.868, 6.426, 5.796], [9.224, 5.822, 11.105], [1.425, 3.586, 5.976], [3.498, 0.993, 8.318], [4.831, 1.484, 5.622], [4.603, 10.494, 7.688], [6.158, 1.904, 11.762], [6.742, 6.724, 6.605], [9.913, 8.779, 6.537], [4.023, 2.496, 7.92], [3.417, 0.84, 9.898], [0.53, 1.105, 15.39], [6.305, 9.817, 10.808], [9.57, 3.616, 14.632], [6.857, 8.356, 6.848], [3.67, 5.801, 10.645], [2.124, 7.25, 12.304], [9.878, 3.964, 9.398], [8.231, 8.115, 10.079], [1.055, 6.288, 7.414], [2.205, 6.34, 10.946], [7.951, 3.522, 14.657], [1.317, 7.613, 8.304], [3.511, 3.691, 14.283], [0.813, 2.128, 5.573], [7.494, 7.352, 15.508], [2.126, 0.716, 7.466], [1.93, 9.668, 11.22], [5.901, 4.502, 10.983], [6.137, 9.443, 5.852], [6.456, -0.139, 13.427], [1.25, 5.077, 10.99], [2.867, 0.462, 11.366], [10.249, 3.363, 11.926], [7.786, 7.433, 12.52], [5.452, 5.758, 6.975], [5.802, 0.325, 11.995], [3.242, 7.932, 6.184], [4.287, 6.706, 6.368], [5.816, 7.212, 10.524], [4.372, 2.923, 6.377], [5.309, 5.519, 8.582], [0.55, 1.974, 11.567], [4.562, 3.522, 13.044], [0.412, 0.228, 19.543], [9.622, 7.67, 15.524], [2.208, 1.597, 21.363], [3.958, 3.011, 21.848], [5.638, 1.436, 19.211], [9.151, 1.312, 19.257], [3.958, 8.258, 21.862], [5.712, 4.123, 21.568], [5.3, 6.42, 19.312], [9.206, 1.593, 21.367], [0.458, 3.008, 21.848], [0.344, -1.256, 18.067], [4.056, 0.239, 19.301], [2.207, -1.129, 21.566], [7.34, 4.016, 17.958], [3.956, 6.884, 23.334], [6.94, 8.395, 13.915], [7.454, 1.636, 23.321], [2.261, 0.992, 16.013], [3.656, 2.328, 15.221], [9.208, 0.342, 22.95], [2.207, 6.845, 21.378], [3.954, 1.639, 23.319], [0.459, 8.257, 21.862], [5.114, 7.783, 14.199], [7.371, 2.783, 19.676], [1.347, 9.164, 13.797], [0.177, 3.916, 18.004], [9.154, 7.821, 17.655], [7.46, 3.009, 21.852], [0.457, 4.443, 23.379], [7.732, 8.086, 19.798], [3.958, -0.8, 23.379], [5.705, 1.599, 21.364], [5.705, 6.846, 21.379], [0.448, 2.73, 19.691], [7.254, 4.384, 15.863], [0.458, -0.801, 23.38], [0.46, 1.637, 23.319], [3.949, 2.745, 19.687], [2.208, 5.59, 22.958], [9.082, 5.148, 17.71], [7.463, 4.443, 23.382], [9.208, -1.134, 21.571], [5.71, -1.129, 21.568], [1.249, 4.453, 16.479], [0.498, 5.464, 19.335], [3.578, 7.37, 16.535], [0.715, 7.923, 19.585], [9.209, 4.121, 21.564], [9.206, 6.842, 21.377], [3.958, 4.444, 23.378], [7.489, -1.329, 18.147], [7.456, 8.256, 21.864], [5.708, 0.347, 22.949], [7.57, 1.916, 14.86], [2.256, 1.229, 19.333], [7.344, 0.23, 19.46], [2.124, 2.318, 17.63], [2.209, 0.347, 22.948], [5.52, 5.041, 17.79], [2.206, 4.123, 21.563], [5.966, 7.687, 17.894], [6.003, -0.232, 17.241], [9.088, 6.499, 19.258], [7.458, -0.802, 23.384], [9.209, 5.589, 22.958], [0.458, 6.884, 23.334], [5.71, 5.592, 22.96], [3.94, 7.94, 19.738], [7.453, 6.883, 23.335], [3.708, -0.345, 15.631], [2.057, 1.624, 12.163], [7.193, 3.915, 13.215], [8.822, 9.226, 14.516], [3.329, 5.578, 19.056], [9.415, 0.759, 14.116], [2.948, 8.22, 14.688], [2.095, -0.226, 17.733], [0.012, 6.21, 14.619], [10.056, 0.841, 12.091], [5.628, 1.123, 15.577], [1.991, 3.953, 13.934], [0.786, 8.489, 16.282], [9.156, -0.159, 17.731], [7.314, 5.517, 19.436], [3.6, 4.028, 17.533], [5.551, 6.34, 15.931], [4.117, -1.423, 17.753], [0.575, 4.566, 14.796], [5.714, 2.446, 17.447], [1.945, 6.497, 19.64]]}, "notes_on_the_results": {"known_limit": "Where our DFT code holds a lanthanide's 4f shell in the core, it uses pslibrary's PAW files with an added f projector. That projector was set by agreement with VASP, so a repeat in VASP isn't wholly independent. "}, "run_times": ["melt and quench of 2 cells with the learned potential PET-MAD, 64 runs (164 atoms): 2,226 to 5,604 s each on 4 vCPUs (AMD EPYC, Intel Xeon).", "r²SCAN relaxation in our DFT code, 128 runs (164 atoms): 126 to 999 s each on 16 vCPUs (AMD EPYC, Intel Xeon).", "HSE06 single point in our DFT code, 4 runs (164 atoms): 630 to 1,630 s each on 16 vCPUs (AMD EPYC, Intel Xeon)."]}